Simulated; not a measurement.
{"subject": "β-Ga₂O₃ with Cl on 1.11% of the O sites (6.3×10²⁰ cm⁻³)", "series": ["Dopants on 1.11% of the O sites of β-Ga₂O₃ (6.3×10²⁰ cm⁻³)", "Cl on O in β-Ga₂O₃"], "host": {"name": "β-Ga₂O₃", "space_group": "C2/m", "conventional_vectors_ang": {"a": [12.256, 0.0, 0.005], "b": [0.0, 3.04, 0.0], "c": [-1.389, 0.0, 5.641]}, "about": "Its lattice was relaxed beforehand in our DFT code, with r²SCAN.", "conduction_edge_at": "Γ", "valence_edge_at": "a point 0.70 Å⁻¹ from Γ"}, "cell": {"about": "One neutral dopant in a periodic cell with the undoped lattice, so the dopants form an ordered array, all of them substitutional, with no pairs, clusters or compensating defects. It doesn't show whether so much can be dissolved, or how much of it would be active in a real sample. In particular, one neutral dopant can't form a negative DX centre by taking another's electron.", "formula": "Ga60O89Cl", "nearest_dopants_apart_ang": 12.1, "vectors_ang": [[7.517, 7.599, -5.638], [7.517, -7.599, -5.638], [-10.868, 0.0, -5.646]]}, "structure": {"method": "r²SCAN in VASP 6.6.1 (our patched build), on a k-mesh of 3×3×3, through Γ, with our own optimiser. PBEsol first relaxed 8 starts with no symmetry in a cell of 60 atoms: the dopant on each of the 3 distinct sites, and on the best one or two, with its neighbours moved out or in, with a bond broken in either of two ways, and shaken. r²SCAN then relaxed the lowest few there, each with the symmetry that it nearly had, and the best once more with no symmetry and a bond stretched. The lowest, and up to three others that might be lower at this concentration, were then relaxed in this cell. A form with less symmetry is taken only if it's lower by about 0.03 eV. In r²SCAN, a dopant whose valence differs from the replaced atom's began with a moment, and unless one is given lost it, or was lower without it. A hybrid's own relaxation, which wasn't run, might trap a carrier that this leaves free.", "site": "O 4i, beside 3 Ga (1 of them tetrahedral)", "point_group": "m", "keeps_the_site's_symmetry": true, "dopant's_move_ang": 0.36, "bonds_ang": ["Ga 2.285", "Ga 2.384", "Ga 2.384"], "the_replaced_atom's_bonds_ang": ["Ga 1.836", "Ga 1.945", "Ga 1.945"], "atoms_near_the_dopant_ang": ["Cl 0.000 0.000 0.000", "Ga -0.966 0.000 -2.071", "Ga -0.699 -1.665 1.556", "Ga -0.699 1.665 1.556", "O 2.161 1.526 -1.014", "O 2.161 -1.526 -1.014", "O -0.824 0.000 2.757", "O 1.237 1.543 2.102", "O 1.237 -1.542 2.102", "O 0.615 0.000 -2.963", "O -1.810 1.573 -1.854", "O -1.810 -1.573 -1.854", "O -0.286 3.056 0.264", "O -0.286 -3.056 0.264", "Ga 2.584 1.536 0.779", "Ga 2.584 -1.536 0.779", "O -2.535 -1.523 1.040", "O -2.535 1.523 1.040", "Ga 2.506 0.000 -2.172", "Ga -0.732 3.046 -1.521", "Ga -0.732 -3.046 -1.521", "Ga -3.549 0.000 0.766", "Ga 1.089 0.000 3.495", "O 3.560 0.000 1.071", "O -4.022 0.000 -1.006", "O 0.581 3.022 -2.851", "O 0.581 -3.022 -2.851"]}, "lattice_strain": {"method": "r²SCAN in VASP 6.6.1 (our patched build): the doped cell's stress, less the undoped cell's and corrected for the plane waves' cutoff and the forces left on its atoms, over the host's stiffness. This is the strain that would free the cell, to first order, averaged over the dopant's orientations. It includes the free carriers' own effect. The bands below are at the undoped lattice, and the gap's further change is the undoped host's under this strain, in r²SCAN.", "known_error": "Against measured lattices, for 17 dopants in Si, Ge, diamond, GaAs, GaSb and two oxides, the median error in the strain over the dopants' density was 0.25 Å³, or 9%, with every sign right, which passed our check. In those oxides, Nb's in SrTiO₃ was 1% too large, and Sn's in In₂O₃ 37% too small. It has no layered host.", "mean_linear_strain_percent": 0.345, "by_axis_percent": {"along a": 0.31, "along b": 0.303, "normal to a and b": 0.424}, "linear_strain_over_the_dopants'_density_ang3": 5.45, "gap's_further_change_eV": -0.083}, "bands": {"method": "Each method is a self-consistent run in VASP 6.6.1 (our patched build) on the structure above, with a Gaussian smearing of 0.08 eV and no spin–orbit coupling. Our own script unfolds its orbitals by projecting them on the host's Bloch states. A doped cell's band edge is where most of the weight of the host's edge state has gone, so the dopant's own states may lie in the gap beyond it. Where the dopant splits degenerate states, an edge or valley is the mean of those that fold onto one k-point of the cell. Changes are from the same cell with no dopant, and an edge's own shift is against the mean potential at the cores of the host's atoms beyond the dopant's neighbours. A share on an atom is that of the weight within all the atoms' spheres. Carriers count as free where over half of their orbital (or 35%, if that gives a whole number of them) lies on the host's few states nearest the edge, or nearly all on its nearest dozen, and the edge itself holds some. Two filled orbitals that share one such state evenly count as one. The plane waves reach 430 eV, with the PAW files Cl_GW, Ga_d_GW and O_GW. The undoped host's Fermi surface for that many carriers comes from fine k-meshes of its primitive cell, in the same method, at 0 K, and gives the rigid bands' values. The unfolded band's shift and slope at one pair of k-points then give the values with the dopant, and those with the same carriers in a uniform background in its place. Those points lie away from the array's Bragg planes, on HSE06's surface for the nearest of 0.5, 1, 2 or 3 carriers in the cell. An ordered array also slows an orbital just by mixing in the host's states that it folds nearby, as a random alloy wouldn't. So the slope is divided by that which the same mixture of up to 14 of the nearest would have in the rigid bands. The Fermi level and the edges keep the array's repulsion between those states, except among nearly level ones, whose mean is taken. The optical mass is ne²/ε₀ωp², with ωp unscreened, so a measured plasma edge lies lower by about √ε∞. It has no enhancement by phonons. None of these functionals has the carriers' dynamical screening, which narrows a real doped crystal's gap, and only the hybrid has part of their exchange. The absorption edge is the lowest vertical transition that the carriers don't block, whether or not it's allowed, with no excitons or band tails. The band that holds no carriers is taken to shift as its edge does. The array folds host states near the conduction edge onto each other, and the dopant's self-consistent potential mixes them. The scattering potential is the root-mean-square matrix element between those that first become nearly level, about 0.92 eV from the edge and 0.56 Å⁻¹ apart, times the cell's volume. Where a second band is nearly level at the same wavevector, the mean includes the element with it too, which may be zero by symmetry. In the Born approximation the rate of scattering between them goes as its square. It isn't a mobility, and says nothing of scattering between other states. It's left out where the dopant mixes them strongly with further levels.", "known_error": "The masses missed our check against measured plasma energies: for 10 pairs of host and dopant, HSE06's median error was 32%, and the meta-GGAs' 19 to 34%. In HSE06, Mo in In₂O₃ got no mass, and counts as a miss. P in Ge was within 1%, Sn in In₂O₃ about 10% too light, C in GaAs 45% too heavy, and Nb in SrTiO₃ 65% too light. Two labs' masses for Al in ZnO themselves differ by a factor of 1.8. The rise of the absorption edge, or of the Fermi level over the valence edge, missed our check: for 10 donors in oxides and GaN, HSE06's was always above the measured one, by a median of 0.24 eV, or 82%, and the meta-GGAs' by 0.23 to 0.29 eV. It had the right order in 39 of the 41 pairs of one lab's samples that differ by over 0.05 eV. The gap's narrowing by carriers missed our check: for Si in β-Ga₂O₃ and Zn in GaAs, HSE06 gave only about 12% of that inferred from measurements, and the meta-GGAs about 5%. In our tests on F in ZnO and Al in Si, a cutoff of 620 eV with finer grids moved the meta-GGAs' change of gap, Fermi level and mass by at most 1%. For Al in 54 atoms of Si, a finer k-mesh moved HSE06's by 3%, 1% and under 1%. The array's shape matters. For 147 dopants in two shapes of cell, scaled to one concentration, r²SCAN's change of gap differed by a median of 0.012 eV (28% of it), and for one in ten by over 0.04 eV, or more than its own size. Between two shapes of cell, for 120 donors and acceptors in r²SCAN, the dopant's effect on the Fermi level differed by a median of 0.006 eV (2% of its depth), and for one in ten by over 0.04 eV (9%). Its effect on the mass differed by under 4% of the mass for nine in ten.", "r²SCAN, a meta-GGA": {"k_mesh": "3×3×3, through Γ", "spin": "It was run without spin.", "outcome": "Each dopant gives 1 free electron to the host's conduction band, or 6.3×10²⁰ cm⁻³.", "undoped_gap_eV": 2.964, "gap_change_eV": 0.0, "conduction_edge": {"shift_eV": -0.005, "weight_kept_percent": 99, "on_the_dopant_percent": 0.5}, "valence_edge": {"shift_eV": -0.005, "weight_kept_percent": 98, "on_the_dopant_percent": 0.6}, "free_electrons": {"with_the_dopant": {"fermi_level_above_the_conduction_edge_eV": 0.837, "fermi_level_above_the_valence_edge_eV": 3.801, "absorption_edge's_rise_eV": 0.838, "optical_mass_in_electron_masses": 0.39, "unscreened_plasma_energy_eV": 1.5}, "undoped_in_a_uniform_background": {"gap_change_eV": -0.008, "fermi_level_above_the_conduction_edge_eV": 0.84, "absorption_edge's_rise_eV": 0.834, "optical_mass_in_electron_masses": 0.389, "unscreened_plasma_energy_eV": 1.5}, "undoped_with_rigid_bands": {"fermi_level_above_the_conduction_edge_eV": 0.838, "absorption_edge's_rise_eV": 0.839, "optical_mass_in_electron_masses": 0.39, "optical_mass_by_axis": {"along a": 0.397, "along b": 0.39, "normal to a and b": 0.381}, "unscreened_plasma_energy_eV": 1.5, "states_at_the_fermi_level_per_eV_cm3": 1.4e+21}, "rigid_bands'_change_with_spin_orbit_coupling": {"fermi_level's_depth_eV": 0.0, "optical_mass_percent": 0}}, "band_at_the_fermi_surface": {"slope_over_the_undoped_band's": 1.0, "with_only_the_seven_nearest_put_down_to_the_array": 1.0, "with_the_array's_own_slowing": 1.0, "weight_kept_percent": 99, "on_the_dopant_percent": 0.6, "mostly_in_its_shell": "s", "on_the_replaced_atom_when_undoped_percent": 0.6}, "scattering_potential_for_electrons_eV_ang3": 33.0}, "TASK, a meta-GGA made for band gaps": {"k_mesh": "3×3×3, through Γ", "spin": "It was run without spin.", "outcome": "Each dopant gives 1 free electron to the host's conduction band, or 6.3×10²⁰ cm⁻³.", "undoped_gap_eV": 4.06, "gap_change_eV": -0.022, "conduction_edge": {"shift_eV": -0.026, "weight_kept_percent": 99, "on_the_dopant_percent": 0.5}, "valence_edge": {"shift_eV": -0.004, "weight_kept_percent": 98, "on_the_dopant_percent": 0.6}, "free_electrons": {"with_the_dopant": {"fermi_level_above_the_conduction_edge_eV": 0.773, "fermi_level_above_the_valence_edge_eV": 4.811, "absorption_edge's_rise_eV": 0.754, "optical_mass_in_electron_masses": 0.406, "unscreened_plasma_energy_eV": 1.47}, "undoped_in_a_uniform_background": {"gap_change_eV": -0.024, "fermi_level_above_the_conduction_edge_eV": 0.776, "absorption_edge's_rise_eV": 0.755, "optical_mass_in_electron_masses": 0.405, "unscreened_plasma_energy_eV": 1.47}, "undoped_with_rigid_bands": {"fermi_level_above_the_conduction_edge_eV": 0.773, "absorption_edge's_rise_eV": 0.775, "optical_mass_in_electron_masses": 0.406, "optical_mass_by_axis": {"along a": 0.42, "along b": 0.403, "normal to a and b": 0.395}, "unscreened_plasma_energy_eV": 1.47, "states_at_the_fermi_level_per_eV_cm3": 1.4e+21}}, "band_at_the_fermi_surface": {"slope_over_the_undoped_band's": 1.0, "with_only_the_seven_nearest_put_down_to_the_array": 1.0, "with_the_array's_own_slowing": 1.0, "weight_kept_percent": 98, "on_the_dopant_percent": 0.6, "mostly_in_its_shell": "s", "on_the_replaced_atom_when_undoped_percent": 0.5}, "scattering_potential_for_electrons_eV_ang3": 42.0}, "LAK, a meta-GGA made for gaps and bonding": {"k_mesh": "3×3×3, through Γ", "spin": "It was run without spin.", "outcome": "Each dopant gives 1 free electron to the host's conduction band, or 6.3×10²⁰ cm⁻³.", "undoped_gap_eV": 3.245, "gap_change_eV": 0.007, "conduction_edge": {"shift_eV": 0.001, "weight_kept_percent": 99, "on_the_dopant_percent": 0.5}, "valence_edge": {"shift_eV": -0.006, "weight_kept_percent": 98, "on_the_dopant_percent": 0.5}, "free_electrons": {"with_the_dopant": {"fermi_level_above_the_conduction_edge_eV": 0.817, "fermi_level_above_the_valence_edge_eV": 4.069, "absorption_edge's_rise_eV": 0.825, "optical_mass_in_electron_masses": 0.393, "unscreened_plasma_energy_eV": 1.49}, "undoped_in_a_uniform_background": {"gap_change_eV": -0.003, "fermi_level_above_the_conduction_edge_eV": 0.82, "absorption_edge's_rise_eV": 0.818, "optical_mass_in_electron_masses": 0.392, "unscreened_plasma_energy_eV": 1.49}, "undoped_with_rigid_bands": {"fermi_level_above_the_conduction_edge_eV": 0.82, "absorption_edge's_rise_eV": 0.82, "optical_mass_in_electron_masses": 0.393, "optical_mass_by_axis": {"along a": 0.4, "along b": 0.393, "normal to a and b": 0.385}, "unscreened_plasma_energy_eV": 1.49, "states_at_the_fermi_level_per_eV_cm3": 1.4e+21}}, "band_at_the_fermi_surface": {"slope_over_the_undoped_band's": 1.0, "with_only_the_seven_nearest_put_down_to_the_array": 1.0, "with_the_array's_own_slowing": 1.0, "weight_kept_percent": 99, "on_the_dopant_percent": 0.6, "mostly_in_its_shell": "s", "on_the_replaced_atom_when_undoped_percent": 0.5}, "scattering_potential_for_electrons_eV_ang3": 31.0}, "no_result": {"HSE06": "It wasn't run in this cell."}, "agreement": "The methods agree on the number of free carriers. At the undoped lattice the gap changes by no more than 0.01 eV in r²SCAN and LAK, and narrows in TASK. Against the rigid bands', the optical mass changes by no more than 8% in r²SCAN, TASK and LAK."}, "run_times": ["PBEsol relaxation of a doped cell in VASP, 8 runs (60 atoms): 169 to 629 s each on 8 vCPUs (AMD EPYC).", "r²SCAN relaxation of a doped cell in VASP, 8 runs (60 to 150 atoms): 621 to 19,328 s each on 32 vCPUs (AMD EPYC).", "r²SCAN bands of the doped cell in VASP (150 atoms): 3,256 s on 32 vCPUs (AMD EPYC).", "r²SCAN bands of the undoped cell in VASP (150 atoms): 3,555 s on 32 vCPUs (AMD EPYC).", "r²SCAN bands of the undoped cell with carriers in a uniform background in VASP (150 atoms): 3,243 s on 32 vCPUs (AMD EPYC).", "TASK bands of the doped cell in VASP (150 atoms): 3,713 s on 32 vCPUs (AMD EPYC).", "TASK bands of the undoped cell in VASP (150 atoms): 3,076 s on 32 vCPUs (Intel Xeon).", "TASK bands of the undoped cell with carriers in a uniform background in VASP (150 atoms): 4,415 s on 32 vCPUs (AMD EPYC).", "LAK bands of the doped cell in VASP (150 atoms): 3,574 s on 32 vCPUs (AMD EPYC).", "LAK bands of the undoped cell in VASP (150 atoms): 3,774 s on 32 vCPUs (AMD EPYC).", "LAK bands of the undoped cell with carriers in a uniform background in VASP (150 atoms): 4,070 s on 32 vCPUs (AMD EPYC).", "r²SCAN stress of the doped cell in VASP (150 atoms): 3,077 s on 32 vCPUs (AMD EPYC).", "r²SCAN stress of the undoped cell in VASP (150 atoms): 4,655 s on 32 vCPUs (AMD EPYC)."]}